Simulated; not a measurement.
{"formula": "CsCd2MnI8", "space_group": "P-1", "property": "relaxed structure and formation energy", "method": {"name": "r²SCAN+U+rVV10 (U = 1.7 eV on Mn)", "program": "dft", "known_error": "On oxides and halides with a U in our tests, it missed measured formation enthalpies by 0.03 eV per atom and volumes by 2% on average. Its competing phases and elements may have used any of our builds. Put on one zero, their energies agreed within 0.13 meV per atom in nine of ten, but about one magnetic run in fifty ended in another state."}, "notes": ["A learned potential took the relaxation's first steps, and DFT finished it. No distortion of lower symmetry was looked for, except any that an order of spins or orbitals brings, so the crystal may be unstable against one.", "The values with spin–orbit coupling rest on a further run, with no atom moved and the spins started along c. All the others leave it out.", "The hull is built from a list of measured and predicted phases of these elements, in the same method. Most of those were relaxed by a learned potential and then loosely by DFT, which in a few left the potential's cell as it was.", "The energies of the metals with a U, and of O₂, F₂ and Cl₂, each have a shift that is fitted to measured formation enthalpies.", "A label such as I1 counts that element's sites, in the structure's order.", "The formation energy is relative to bcc Cs, hcp Cd, Mn's fitted energy and solid I₂.", "Our list of phases has no other structure of this formula, so none was compared.", "In our tests on five chlorides and bromides, the gap in r²SCAN with a U was up to 1.5 eV too narrow.", "With spin–orbit coupling a gap in r²SCAN+U+rVV10 is usually too narrow, so it needn't be nearer the real one than the gap without.", "r²SCAN+U+rVV10 can choose the wrong magnetic order, or give one to a crystal that really has none."], "caution": "Some of these results are doubtful; see the notes after them.", "structure": {"cell": {"a": 7.029, "b": 7.589, "c": 10.109, "alpha": 93.21, "beta": 100.22, "gamma": 111.57}, "sites": [["Cs", "1a", 0, 0, 0], ["Cd", "2i", 0.3702, 0.7753, 0.6928], ["Mn", "1b", 0, 0, 0.5], ["I", "2i", 0.1436, 0.732, 0.419], ["I", "2i", 0.2715, 0.2862, 0.3418], ["I", "2i", 0.3275, 0.1424, 0.726], ["I", "2i", 0.2729, 0.6397, 0.9287]], "relaxed_in": "r²SCAN+U+rVV10 (U = 1.7 eV on Mn)", "before_relaxation": {"source": "a calculated one from the Alexandria database", "space_group": "P-1", "cell": {"a": 7.254, "b": 8.196, "c": 10.824, "alpha": 102.93, "beta": 98.7, "gamma": 101.43}, "sites": [["Cs", "1a", 0, 0, 0], ["Cd", "2i", 0.3936, 0.8168, 0.6921], ["Mn", "1b", 0, 0, 0.5], ["I", "2i", 0.1501, 0.7249, 0.4347], ["I", "2i", 0.2431, 0.2148, 0.3565], ["I", "2i", 0.2767, 0.1423, 0.7192], ["I", "2i", 0.3317, 0.6917, 0.9013]]}}, "values": {"formation_energy_eV_per_atom": -0.778, "energy_above_hull_meV_per_atom": 105, "band_gap_eV": 0.17, "gap_is_direct": false, "least_direct_gap_eV": 0.32, "density_g_per_cm3": 4.85, "volume_Å3_per_atom": 40.76, "magnetic_order": "ferromagnetic", "kind_of_order_is_decided_in_this_method": false, "net_moment_μB_per_formula_unit": 4.0, "formation_energy_with_spin_orbit_eV_per_atom": -0.768, "band_gap_with_spin_orbit_eV": 0.0, "dimensions_of_bonding": 3, "is_polar": false, "nearest_neighbours_Å": {"Mn–I": 2.73, "Cd–I": 2.75, "Cs–I": 3.75}, "neighbours": {"Cs": "10 I (6 at 3.75 to 3.98 and 4 at 4.67 to 4.72 Å) and 2 Cd at 4.60 Å [2 more I at 4.90 Å]", "Cd": "4 I at 2.75 to 2.92 Å [CdI₄, with angles of 86 to 136°]", "Mn": "6 I (2 at 2.73, 2 at 2.78 and 2 at 3.06 Å) [MnI₆ octahedron, uneven bonds]", "I1": "1 Mn at 2.73 Å and 1 Cd at 2.87 Å (Mn–I–Cd 89°)", "I2 and I3": "1 Cd at 2.80 to 2.92 Å, 1 Mn at 2.78 to 3.06 Å (Cd–I–Mn 87 to 114°) and 1 Cs at 3.75 to 3.86 Å", "I4": "1 Cd at 2.75 Å and 3 Cs (1 at 3.98, 1 at 4.67 and 1 at 4.72 Å)"}, "shortest_distances_of_other_pairs_Å": {"Cd–Mn": 3.91}, "lowest_mixture_of_other_formulas": [{"formula": "CdI2", "space_group": "P6_3mc", "share_of_atoms": 0.5, "formation_energy_eV_per_atom": -0.71, "structure_is_from": "the Materials Project"}, {"formula": "CsMnI3", "space_group": "P6_3/mmc", "share_of_atoms": 0.208, "formation_energy_eV_per_atom": -1.257, "structure_is_from": "the Materials Project"}, {"formula": "CsI3", "space_group": "Pnma", "share_of_atoms": 0.167, "formation_energy_eV_per_atom": -0.954, "structure_is_from": "the Materials Project"}, {"formula": "MnI2", "space_group": "P-3m1", "share_of_atoms": 0.125, "formation_energy_eV_per_atom": -0.848, "structure_is_from": "the Materials Project"}], "energy_above_that_mixture_meV_per_atom": 105}, "notes_on_the_results": {"notes": ["The crystal's relaxation moved far from the starting structure.", "Through its 4 I, Cd shares an edge with 1 Mn, and a corner with 1 Mn. Through its 6 I, Mn shares edges with 2 Cd, and corners with 2 Cd. That count leaves out Cs.", "The crystal's strongest bonds, judged by their lengths, formed layers before its relaxation, and now form a three-dimensional network. A bond that joins them, Cs–I, has shortened from 6.10 to 4.67 Å.", "The magnetic order is undecided, since the lowest states are too close to rank with confidence.", "The gap depends on the order: in r²SCAN+U+rVV10 and on the same k-points, another state, with opposed spins and no net moment, has a gap that is 0.10 eV wider.", "Occupations of the d shells' natural orbitals, out of 1 for each spin, with U = 1.7 eV on Mn: Mn, majority 1.00 × 4, 0.87 and minority 0.20, 0.12, 0.04, 0.03 × 2.", "The electrons with a U may settle in several states, and this is the lowest that a search found in this cell.", "The band gap is indirect, from Γ to a point near k = (0.38, 0.35, −0.19). Both edges of the gap belong to the majority spin. The least direct gap within one spin lies at a point near k = (0.4, 0.31, −0.22). Here k is in the reciprocal axes of the conventional cell.", "With spin–orbit coupling any gap is at most 0.01 eV."]}, "run_times": {"relaxation_and_ground_state": ["The learned potential PET-OMat, first guess at the structure, which DFT may not use (12 atoms): 12 s on 4 vCPUs (AMD EPYC).", "r²SCAN+U+rVV10 single point, 21 runs (spin-polarised): from 5 s (12 atoms, 20 k-points) to 44 s (48 atoms, 12 k-points, light settings) on 16 vCPUs, summing to 7.3 min.", "r²SCAN+U+rVV10 single point, 2 runs (12 atoms, 12 k-points, spin-polarised, light settings): 20 to 39 s each on 4 vCPUs (Intel Xeon).", "r²SCAN+U+rVV10 relaxation, 5 runs (spin-polarised): from 19 s (12 atoms, 90 k-points, 2 steps) to 1.9 min (24 atoms, 48 k-points, 2 steps) on 16 vCPUs, summing to 5.1 min.", "r²SCAN+U+rVV10 search for the lowest filling of the orbitals (12 atoms, 8 k-points, spin-polarised, light settings): 62 s on 4 vCPUs (Intel Xeon).", "r²SCAN+U+rVV10 single point with band energies, 4 runs (12 atoms, spin-polarised): from 10 s (24 k-points, bands at 18 k-points) to 69 s (96 k-points, bands at 67 k-points) on 16 vCPUs, summing to 2.8 min.", "r²SCAN+U+rVV10+SOC single point with band energies (12 atoms, 24 k-points, bands at 18 k-points): 61 s on 16 vCPUs (Intel Xeon).", "Together these used 4.5 vCPU-hours."]}}